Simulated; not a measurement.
{"material": "amorphous SiO₂/largely crystalline HfO₂ with an oxide layer of 50% Ga and 50% Ta", "family": "dipole layers between amorphous silica and largely crystalline hafnia", "design": {"dopant": "Ta", "codopant": "Ga", "share": 50}, "added_cations_1e14_per_cm2": {"Ga": 3.63, "Ta": 3.63}, "method": "Learned potentials made this structure. NEP89 quenched the two films, and PET-MAD relaxed them, and then, with every mass set to 25 u, melted the middle of the stack at 5000 K, held it at 3200 K for 4.5 ps, cooled it to 1400 K in 9 ps and then to 100 K, and relaxed it. r²SCAN at 500 eV (PAW, Γ point, dipole correction) then relaxed it for up to 12 steps, towards 0.12 eV/Å. Atoms tagged 0 stayed where the potentials put them, and those tagged 2 moved as one body. The undoped stacks' and crystalline oxides' values were calculated beforehand in the DFT code, with the same PAW files. A threshold shift is the vacuum step of a blank, which is the same stack with a layer of HfO₂, less this stack's.", "check_against_measurements": "This method missed its check: for six elements, differences between mean shifts were 0.32 V off, where 0.25 was allowed and predicting no change gives 0.44. That supports a large change's direction, and not its size. The other quantities are unchecked. No measured shift was compared for Ga.", "limits": "There is no silicon channel, gate metal or fixed charge, and the layer was put at the interface by hand. The potentials have no explicit long-range electrostatics. PET-MAD's energies favour large dipoles more than r²SCAN's do, so it probably exaggerates differences between layers. The slab's free faces can set its gap. The melt's height is fixed by an assumed volume for each oxide, which the added thickness mostly repeats.", "note": "This is one small glass. Its step scatters from glass to glass by 0.6 to 1.2 V, depending on the layer, so only the mean of many is a prediction. A state's shares are as the DFT code divides it among the atoms, and another division would give other shares.", "zero_of_the_shifts": "The blank only adds HfO₂ to HfO₂, which should shift nothing, yet its vacuum step lies 0.26 ± 0.05 V from that of the stack with no layer, for an unknown cause. So the zero of these shifts is unsure by about that much, and those from the blank were mostly more negative than the measured ones.", "threshold_shift_of_all_cells_V": {"mean": 0.022, "standard_error": 0.058, "cells": 127, "mean_from_the_stack_with_no_layer": 0.29}, "r2SCAN": {"vacuum_step_hafnia_less_silica_eV": -1.712, "slab_gap_eV": 3.91, "highest_filled_state_shares": {"O": 0.93, "Si": 0.0, "Hf": 0.05, "Ga": 0.01, "Ta": 0.0}, "lowest_empty_state_shares": {"O": 0.33, "Si": 0.0, "Hf": 0.1, "Ga": 0.01, "Ta": 0.56}, "threshold_shift_V": 0.436, "largest_force_left_eV_per_angstrom": 0.101, "dopants": {"Ga": {"effective_coordination_number": 4.01, "oxygen_bond_angstrom": 1.866, "share_of_its_oxygens_on_Si": 0.43, "share_of_its_oxygens_on_Hf": 0.36}, "Ta": {"effective_coordination_number": 4.75, "oxygen_bond_angstrom": 1.914, "share_of_its_oxygens_on_Si": 0.18, "share_of_its_oxygens_on_Hf": 0.53}}, "Si_O_Si_bridges": 43, "oxygens_on_one_Si": 10, "O_O_bonds": 0}, "structure_from_the_learned_potentials": {"cell_angstrom": [10.5, 10.5, 29.0], "elements": "O O O O O O Si O Si Si Si O O O O O Si Si Si O O O O O O Si Si Si O O O Si O O O O Si O O O O Si O O O O Si Si O O Si Si O O Si O O O O O Si Si Si Si O O O Si O O O Si O O Hf O O Hf Hf Hf O O O Hf O O O O Hf O O O Hf O O Hf O O O O Hf O Hf O O Hf O O O O O O Hf Hf Hf O Hf Hf O O O Hf Hf O Hf O O O Hf O Hf O O O O O O O O Hf Hf O O Hf Ga O O O Ta O O Ga Ta O O O O O Ga Ta O Ga O Ta O O O O", "tags": "010001100100101110101101100111011110100001101111011100001100000110101010222211121121122122122121222111221222211122111111122211121211212121222211111111111111111111111111", "positions_angstrom": [[2.609, 7.785, 8.125], [9.491, 6.704, 11.464], [5.663, 5.964, 8.342], [4.306, 8.141, 6.176], [8.296, 1.01, 6.013], [0.12, 8.674, 12.622], [6.166, 0.172, 11.634], [8.242, 5.737, 7.337], [5.286, 4.387, 8.276], [8.764, 5.54, 10.61], [10.488, 8.053, 6.29], [6.395, 3.799, 7.266], [5.42, 3.787, 9.778], [2.153, 3.563, 5.556], [8.152, 4.543, 11.742], [1.221, 9.892, 9.31], [2.108, 6.07, 10.865], [8.825, 5.439, 5.85], [1.294, 8.306, 8.91], [3.838, 4.085, 7.614], [4.472, 1.394, 9.732], [4.497, 5.606, 13.634], [0.274, 1.742, 5.846], [5.948, 7.498, 12.496], [8.814, 6.597, 16.369], [6.728, 1.001, 6.343], [0.624, 3.317, 6.091], [6.74, 8.545, 13.483], [7.78, 6.447, 9.664], [9.547, 0.242, 10.587], [6.477, 1.127, 7.971], [5.523, 0.372, 9.026], [2.158, 0.265, 13.894], [6.361, 10.072, 10.165], [6.308, 1.78, 11.451], [6.797, 8.0, 7.361], [0.593, 3.771, 9.285], [1.538, 8.068, 5.773], [9.853, 0.628, 8.041], [2.889, 5.972, 6.101], [6.051, 10.086, 5.92], [4.407, 6.894, 12.597], [0.684, 2.174, 9.724], [4.785, 4.361, 5.197], [3.95, 3.026, 11.891], [1.79, 4.708, 9.992], [5.004, 2.573, 10.775], [0.115, 0.633, 9.459], [9.567, 6.902, 5.552], [9.737, 4.558, 9.737], [8.686, 6.729, 14.762], [0.077, 7.045, 12.613], [9.976, 4.324, 5.521], [4.895, 9.647, 8.241], [7.15, 6.618, 8.154], [6.222, 2.207, 5.36], [4.658, 3.466, 15.107], [3.705, 6.292, 11.228], [7.487, 4.775, 5.087], [0.604, 3.731, 7.645], [3.409, 4.463, 6.08], [5.507, 8.925, 6.923], [6.265, 3.812, 5.646], [7.851, 4.279, 13.323], [3.524, 8.119, 13.183], [0.049, 7.833, 7.942], [10.136, 6.508, 14.083], [2.859, 7.511, 6.541], [1.402, 7.382, 10.214], [9.984, 9.557, 5.942], [8.123, 8.165, 14.208], [9.77, 0.587, 6.434], [8.79, 3.558, 21.898], [1.798, 8.809, 21.905], [7.041, 10.222, 22.384], [3.541, 1.163, 23.913], [0.834, 1.839, 19.33], [1.783, 8.971, 19.782], [3.52, 5.93, 18.318], [5.292, 2.31, 23.486], [0.01, 9.974, 20.26], [4.629, 1.039, 14.953], [3.546, 8.854, 23.864], [1.762, 8.318, 16.753], [5.846, 6.941, 16.185], [1.794, 6.087, 22.096], [7.044, 6.413, 23.908], [1.849, 4.676, 18.369], [7.042, 4.972, 22.382], [1.793, 3.559, 21.901], [8.44, 4.662, 18.183], [5.296, 3.556, 21.9], [3.542, 10.222, 22.387], [8.247, 7.213, 18.905], [8.792, 8.807, 21.902], [8.435, 3.35, 16.339], [0.044, 6.413, 23.91], [5.291, 0.835, 22.098], [7.043, 1.164, 23.908], [9.084, 9.951, 18.073], [10.251, 5.797, 18.184], [4.734, 0.66, 17.802], [8.792, 2.31, 23.484], [3.544, 3.605, 23.858], [8.997, 2.167, 18.172], [1.795, 7.558, 23.488], [1.793, 0.837, 22.097], [0.042, 1.165, 23.911], [3.545, 6.411, 23.909], [1.13, 6.433, 16.702], [3.534, 5.49, 16.381], [3.527, 10.06, 20.263], [0.043, 10.224, 22.386], [3.543, 4.972, 22.382], [1.73, 4.404, 16.056], [2.464, 2.519, 16.723], [5.234, 0.641, 19.701], [5.35, 3.854, 19.762], [6.996, 10.004, 20.18], [3.828, 2.279, 19.966], [0.332, 9.032, 15.51], [5.294, 7.559, 23.484], [1.793, 2.31, 23.486], [0.042, 8.855, 23.862], [7.049, 6.236, 17.537], [3.523, 4.875, 20.234], [1.416, 9.948, 17.981], [8.793, 0.834, 22.096], [2.051, 3.275, 19.843], [5.291, 8.807, 21.899], [8.707, 8.913, 19.729], [10.354, 4.552, 20.042], [5.294, 6.084, 22.094], [0.402, 7.523, 19.165], [7.04, 8.856, 23.858], [0.107, 1.24, 16.194], [7.043, 3.606, 23.86], [2.96, 7.811, 18.483], [0.04, 3.606, 23.857], [0.043, 4.974, 22.383], [8.794, 7.559, 23.487], [8.794, 6.086, 22.096], [10.366, 4.184, 16.676], [8.562, 3.414, 19.777], [5.233, 5.355, 15.446], [7.605, 5.747, 14.027], [2.042, 3.97, 14.2], [5.721, 9.18, 14.521], [10.37, 0.787, 18.054], [4.792, 10.402, 12.406], [4.803, 3.446, 17.826], [6.098, 2.208, 14.542], [0.469, 0.156, 14.672], [6.821, 4.559, 16.306], [7.119, 4.691, 20.353], [6.614, 2.235, 19.715], [1.394, 6.13, 12.328], [3.224, 9.028, 15.714], [9.351, 9.894, 12.124], [4.24, 2.1, 16.675], [5.445, 5.772, 18.749], [3.668, 3.874, 13.45], [7.36, 9.803, 12.473], [3.927, 9.783, 14.106], [6.468, 3.45, 13.312], [8.866, 3.558, 14.359], [7.157, 1.855, 15.932], [9.609, 0.549, 13.524]]}, "structure_after_r2SCAN": {"cell_angstrom": [10.5, 10.5, 29.0], "elements": "O O O O O O Si O Si Si Si O O O O O Si Si Si O O O O O O Si Si Si O O O Si O O O O Si O O O O Si O O O O Si Si O O Si Si O O Si O O O O O Si Si Si Si O O O Si O O O Si O O Hf O O Hf Hf Hf O O O Hf O O O O Hf O O O Hf O O Hf O O O O Hf O Hf O O Hf O O O O O O Hf Hf Hf O Hf Hf O O O Hf Hf O Hf O O O Hf O Hf O O O O O O O O Hf Hf O O Hf Ga O O O Ta O O Ga Ta O O O O O Ga Ta O Ga O Ta O O O O", "tags": "010001100100101110101101100111011110100001101111011100001100000110101010222211121121122122122121222111221222211122111111122211121211212121222211111111111111111111111111", "positions_angstrom": [[2.609, 7.785, 8.125], [9.442, 6.653, 11.494], [5.663, 5.964, 8.342], [4.306, 8.141, 6.176], [8.296, 1.01, 6.013], [0.043, 8.657, 12.613], [6.096, 0.123, 11.64], [8.242, 5.737, 7.337], [5.286, 4.387, 8.276], [8.735, 5.506, 10.603], [10.488, 8.053, 6.29], [6.395, 3.799, 7.266], [5.415, 3.764, 9.777], [2.153, 3.563, 5.556], [8.096, 4.486, 11.696], [1.222, 9.892, 9.307], [2.063, 6.065, 10.855], [8.825, 5.439, 5.85], [1.29, 8.307, 8.907], [3.838, 4.085, 7.614], [4.466, 1.377, 9.729], [4.32, 5.584, 13.626], [0.274, 1.742, 5.846], [5.87, 7.445, 12.541], [8.685, 6.505, 16.381], [6.728, 1.001, 6.343], [0.624, 3.317, 6.091], [6.653, 8.51, 13.521], [7.773, 6.442, 9.663], [9.527, 0.211, 10.564], [6.477, 1.127, 7.971], [5.526, 0.371, 9.02], [2.071, 0.264, 13.889], [6.387, 10.097, 10.158], [6.218, 1.744, 11.535], [6.797, 8.0, 7.361], [0.576, 3.758, 9.282], [1.538, 8.068, 5.773], [9.853, 0.628, 8.041], [2.889, 5.972, 6.101], [6.051, 10.086, 5.92], [4.32, 6.867, 12.59], [0.664, 2.167, 9.731], [4.785, 4.361, 5.197], [3.864, 3.017, 11.856], [1.762, 4.7, 9.988], [4.963, 2.562, 10.781], [0.108, 0.625, 9.457], [9.567, 6.902, 5.552], [9.718, 4.546, 9.725], [8.628, 6.702, 14.772], [0.028, 7.026, 12.626], [9.976, 4.324, 5.521], [4.895, 9.647, 8.241], [7.15, 6.618, 8.154], [6.222, 2.207, 5.36], [4.477, 3.422, 15.053], [3.66, 6.283, 11.198], [7.487, 4.775, 5.087], [0.604, 3.731, 7.645], [3.409, 4.463, 6.08], [5.507, 8.925, 6.923], [6.265, 3.812, 5.646], [7.766, 4.26, 13.277], [3.419, 8.092, 13.142], [0.049, 7.833, 7.942], [10.098, 6.519, 14.114], [2.859, 7.511, 6.541], [1.361, 7.375, 10.208], [9.984, 9.557, 5.942], [8.024, 8.145, 14.277], [9.77, 0.587, 6.434], [8.494, 3.392, 21.864], [1.501, 8.643, 21.871], [6.744, 10.057, 22.35], [3.244, 0.997, 23.878], [0.6, 1.684, 19.26], [1.494, 8.84, 19.745], [3.248, 5.856, 18.334], [4.996, 2.144, 23.452], [-0.287, 9.833, 20.224], [4.516, 1.012, 14.858], [3.249, 8.688, 23.829], [1.645, 8.249, 16.667], [5.698, 6.866, 16.125], [1.497, 5.921, 22.062], [6.747, 6.248, 23.874], [1.619, 4.55, 18.319], [6.745, 4.807, 22.348], [1.496, 3.394, 21.867], [8.221, 4.561, 18.15], [4.999, 3.39, 21.865], [3.245, 10.056, 22.353], [7.995, 7.127, 18.877], [8.495, 8.641, 21.868], [8.254, 3.277, 16.289], [-0.253, 6.248, 23.876], [4.994, 0.67, 22.064], [6.746, 0.998, 23.874], [8.791, 9.846, 18.033], [10.05, 5.7, 18.125], [4.493, 0.51, 17.746], [8.495, 2.145, 23.449], [3.247, 3.439, 23.823], [8.754, 2.065, 18.128], [1.498, 7.392, 23.454], [1.496, 0.671, 22.063], [-0.255, 0.999, 23.876], [3.248, 6.246, 23.874], [0.972, 6.367, 16.693], [3.35, 5.408, 16.402], [3.236, 9.936, 20.236], [-0.254, 10.058, 22.352], [3.246, 4.807, 22.348], [1.559, 4.314, 16.021], [2.325, 2.429, 16.651], [4.932, 0.52, 19.658], [5.082, 3.721, 19.704], [6.687, 9.866, 20.149], [3.546, 2.17, 19.884], [0.23, 8.979, 15.432], [4.997, 7.393, 23.45], [1.496, 2.144, 23.452], [-0.255, 8.689, 23.827], [6.833, 6.135, 17.513], [3.257, 4.749, 20.201], [1.129, 9.789, 17.931], [8.496, 0.668, 22.061], [1.749, 3.158, 19.8], [4.994, 8.642, 21.865], [8.392, 8.827, 19.699], [10.122, 4.362, 20.02], [4.997, 5.919, 22.059], [0.203, 7.32, 19.214], [6.743, 8.69, 23.824], [-0.096, 1.152, 16.161], [6.746, 3.441, 23.826], [2.747, 7.754, 18.454], [-0.257, 3.44, 23.823], [-0.254, 4.808, 22.349], [8.496, 7.393, 23.453], [8.497, 5.92, 22.062], [10.188, 4.1, 16.628], [8.292, 3.3, 19.733], [5.028, 5.288, 15.43], [7.608, 5.735, 13.963], [1.874, 3.915, 14.159], [5.61, 9.171, 14.52], [10.102, 0.66, 17.988], [4.697, 10.306, 12.342], [4.728, 3.283, 17.746], [5.948, 2.25, 14.456], [0.363, 0.115, 14.618], [6.668, 4.507, 16.209], [6.842, 4.563, 20.307], [6.345, 2.094, 19.71], [1.352, 6.122, 12.322], [3.122, 8.985, 15.673], [9.268, 9.866, 12.09], [4.096, 1.971, 16.605], [5.183, 5.651, 18.675], [3.499, 3.85, 13.404], [7.276, 9.747, 12.484], [3.82, 9.75, 14.058], [6.322, 3.539, 13.276], [8.723, 3.467, 14.316], [6.956, 1.812, 15.865], [9.524, 0.542, 13.463]]}, "run_times": ["melt and quench of 2 cells with the learned potential PET-MAD, 64 runs (168 atoms): 1,980 to 5,431 s each on 4 vCPUs (AMD EPYC, Intel Xeon).", "r²SCAN relaxation, 128 runs (168 atoms): 87 to 1,129 s each on 16 vCPUs (AMD EPYC, Intel Xeon).", "HSE06 single point, 4 runs (168 atoms): 411 to 964 s each on 16 vCPUs (AMD EPYC, Intel Xeon)."]}